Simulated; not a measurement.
{"formula": "C18H10F4N2O5Zn", "space_group": "P-1", "property": "electric field gradients and quadrupole couplings", "method": {"name": "r²SCAN+rVV10", "program": "dft", "known_error": "In our tests on 74 crystals, 83 quadrupole couplings of various elements lay typically 10% from the measured ones, and within 25% four times in five, though small ones can be far off."}, "notes": ["The gradients are for atoms at rest. Vzz is the tensor's principal value of largest size. A coupling is the size of eQVzz/h, for the isotope's tabulated quadrupole moment Q (Stone, IAEA, INDC(NDS)-0833, 2021). A site's number counts its element's sites in the structure's order.", "Our tests had no ²H, and no ¹⁴N in a molecule. Where water or a CH₃, NH₃ or NH₄ group turns, a measured coupling is an average, and can be far smaller.", "The remaining notes are on the crystal's structure and ground state.", "In a crystal of molecules, the gap in r²SCAN+rVV10 was typically 35 to 45% narrower than by G₀W₀ in our tests."], "caution": "Some of these results are doubtful; see the notes after them.", "structure": {"cell": {"a": 8.344, "b": 10.401, "c": 10.397, "alpha": 77.42, "beta": 79.96, "gamma": 67.07}, "sites": [["N", "2i", 0.0147, 0.2393, 0.4581], ["N", "2i", 0.1764, 0.3873, 0.2848], ["H", "2i", -0.0162, 0.2125, 0.8351], ["H", "2i", 0.1577, 0.4523, 0.867], ["H", "2i", 0.1527, 0.9153, 0.2633], ["H", "2i", 0.1386, 0.8802, 0.5105], ["H", "2i", 0.1503, 0.3472, 0.6869], ["H", "2i", 0.2381, 0.4596, 0.0897], ["H", "2i", 0.2441, 0.5661, 0.8535], ["H", "2i", 0.3032, 0.4386, 0.5531], ["H", "2i", 0.4241, 0.576, 0.139], ["H", "2i", 0.4579, 0.5647, 0.3769], ["Zn", "2i", 0.0118, 0.2862, 0.256], ["C", "2i", -0.0034, 0.2161, 0.7291], ["C", "2i", 0.083, 0.852, 0.3249], ["C", "2i", 0.0733, 0.8353, 0.4615], ["C", "2i", 0.098, 0.301, 0.5096], ["C", "2i", 0.0894, 0.2923, 0.646], ["C", "2i", 0.1928, 0.3799, 0.4128], ["C", "2i", 0.2028, 0.1936, 0.0342], ["C", "2i", 0.2585, 0.4559, 0.1906], ["C", "2i", 0.2635, 0.7823, 0.8276], ["C", "2i", 0.2708, 0.9747, 0.9351], ["C", "2i", 0.294, 0.4429, 0.4495], ["C", "2i", 0.3041, 0.0956, 0.9369], ["C", "2i", 0.3292, 0.8979, 0.8315], ["C", "2i", 0.3625, 0.5203, 0.2193], ["C", "2i", 0.38, 0.5133, 0.3513], ["C", "2i", 0.416, 0.1308, 0.8319], ["C", "2i", 0.4361, 0.9409, 0.7282], ["C", "2i", 0.4841, 0.0541, 0.729], ["O", "2i", 0.132, 0.3223, -0.0092], ["O", "2i", 0.1709, 0.8081, 0.7343], ["O", "2i", 0.1853, 0.528, 0.8036], ["O", "2i", 0.1873, 0.1386, 0.1549], ["O", "2i", 0.3021, 0.6753, 0.9151], ["F", "2i", 0.164, 0.936, 0.0339], ["F", "2i", 0.4064, 0.9106, 0.3688], ["F", "2i", 0.4627, 0.2409, 0.8283], ["F", "2i", 0.498, 0.8722, 0.6252]], "relaxed_in": "r²SCAN+rVV10", "starting_structure": "a measured one from the Crystallography Open Database"}, "values": {"sites": {"N1": {"Vzz_1e21_V_per_m2": -6.65, "asymmetry": 0.05, "Vzz_axis": "at 58° to its shortest bond (to C)", "isotope": "14N", "quadrupole_coupling_size_MHz": 3.29, "highest_NQR_line_MHz": 2.5}, "N2": {"Vzz_1e21_V_per_m2": -7.14, "asymmetry": 0.1, "Vzz_axis": "at 58° to its shortest bond (to C)", "isotope": "14N", "quadrupole_coupling_size_MHz": 3.53, "highest_NQR_line_MHz": 2.73}, "H1": {"Vzz_1e21_V_per_m2": 2.84, "asymmetry": 0.03, "isotope": "2H", "quadrupole_coupling_size_MHz": 0.196, "highest_NQR_line_MHz": 0.149}, "H2": {"Vzz_1e21_V_per_m2": 3.22, "asymmetry": 0.12, "isotope": "2H", "quadrupole_coupling_size_MHz": 0.222, "highest_NQR_line_MHz": 0.173}, "H3": {"Vzz_1e21_V_per_m2": 2.81, "asymmetry": 0.06, "isotope": "2H", "quadrupole_coupling_size_MHz": 0.194, "highest_NQR_line_MHz": 0.148}, "H4": {"Vzz_1e21_V_per_m2": 2.75, "asymmetry": 0.06, "isotope": "2H", "quadrupole_coupling_size_MHz": 0.19, "highest_NQR_line_MHz": 0.145}, "H5": {"Vzz_1e21_V_per_m2": 2.85, "asymmetry": 0.07, "isotope": "2H", "quadrupole_coupling_size_MHz": 0.197, "highest_NQR_line_MHz": 0.151}, "H6": {"Vzz_1e21_V_per_m2": 2.81, "asymmetry": 0.06, "isotope": "2H", "quadrupole_coupling_size_MHz": 0.194, "highest_NQR_line_MHz": 0.148}, "H7": {"Vzz_1e21_V_per_m2": 2.75, "asymmetry": 0.16, "isotope": "2H", "quadrupole_coupling_size_MHz": 0.19, "highest_NQR_line_MHz": 0.15}, "H8": {"Vzz_1e21_V_per_m2": 2.84, "asymmetry": 0.08, "isotope": "2H", "quadrupole_coupling_size_MHz": 0.196, "highest_NQR_line_MHz": 0.151}, "H9": {"Vzz_1e21_V_per_m2": 2.85, "asymmetry": 0.04, "isotope": "2H", "quadrupole_coupling_size_MHz": 0.197, "highest_NQR_line_MHz": 0.15}, "H10": {"Vzz_1e21_V_per_m2": 2.9, "asymmetry": 0.04, "isotope": "2H", "quadrupole_coupling_size_MHz": 0.2, "highest_NQR_line_MHz": 0.152}, "Zn": {"Vzz_1e21_V_per_m2": -2.03, "asymmetry": 0.81, "isotope": "67Zn", "quadrupole_coupling_size_MHz": 5.99, "highest_NQR_line_MHz": 1.63}, "C1": {"Vzz_1e21_V_per_m2": 4.06, "asymmetry": 0.05}, "C2": {"Vzz_1e21_V_per_m2": 3.45, "asymmetry": 0.14}, "C3": {"Vzz_1e21_V_per_m2": 3.31, "asymmetry": 0.89}, "C4": {"Vzz_1e21_V_per_m2": 2.37, "asymmetry": 0.84}, "C5": {"Vzz_1e21_V_per_m2": 2.86, "asymmetry": 0.16}, "C6": {"Vzz_1e21_V_per_m2": 2.32, "asymmetry": 0.79}, "C7": {"Vzz_1e21_V_per_m2": 3.24, "asymmetry": 0.09}, "C8": {"Vzz_1e21_V_per_m2": 3.33, "asymmetry": 0.83}, "C9": {"Vzz_1e21_V_per_m2": 3.19, "asymmetry": 0.15}, "C10": {"Vzz_1e21_V_per_m2": 3.72, "asymmetry": 0.96}, "C11": {"Vzz_1e21_V_per_m2": 2.81, "asymmetry": 0.15}, "C12": {"Vzz_1e21_V_per_m2": 0.8, "asymmetry": 0.28}, "C13": {"Vzz_1e21_V_per_m2": 1.23, "asymmetry": 0.12}, "C14": {"Vzz_1e21_V_per_m2": 3.46, "asymmetry": 0.1}, "C15": {"Vzz_1e21_V_per_m2": 3.8, "asymmetry": 0.09}, "C16": {"Vzz_1e21_V_per_m2": 3.99, "asymmetry": 0.78}, "C17": {"Vzz_1e21_V_per_m2": 3.81, "asymmetry": 0.87}, "C18": {"Vzz_1e21_V_per_m2": 4.3, "asymmetry": 0.42}, "O1": {"Vzz_1e21_V_per_m2": -12.7, "asymmetry": 0.51, "isotope": "17O", "quadrupole_coupling_size_MHz": 7.87, "highest_NQR_line_MHz": 2.25}, "O2": {"Vzz_1e21_V_per_m2": -11.6, "asymmetry": 0.78, "isotope": "17O", "quadrupole_coupling_size_MHz": 7.18, "highest_NQR_line_MHz": 1.97}, "O3": {"Vzz_1e21_V_per_m2": -11.3, "asymmetry": 0.75, "isotope": "17O", "quadrupole_coupling_size_MHz": 7.0, "highest_NQR_line_MHz": 1.93}, "O4": {"Vzz_1e21_V_per_m2": 9.96, "asymmetry": 0.98, "isotope": "17O", "quadrupole_coupling_size_MHz": 6.17, "highest_NQR_line_MHz": 1.64}, "O5": {"Vzz_1e21_V_per_m2": -12.3, "asymmetry": 0.45, "isotope": "17O", "quadrupole_coupling_size_MHz": 7.63, "highest_NQR_line_MHz": 2.21}, "F1": {"Vzz_1e21_V_per_m2": 28.1, "asymmetry": 0.19}, "F2": {"Vzz_1e21_V_per_m2": 29.0, "asymmetry": 0.12}, "F3": {"Vzz_1e21_V_per_m2": 28.3, "asymmetry": 0.17}, "F4": {"Vzz_1e21_V_per_m2": 28.2, "asymmetry": 0.17}}}, "ground_state": {"method": "r²SCAN+rVV10", "program": "dft", "energy_above_hull_meV_per_atom": 294, "magnetic_order": "none"}, "notes_on_the_results": {"notes": ["By Löwdin's projections, N1's p orbital along the axis of Vzz holds 1.59 electrons, and the two across it 1.21 each on average; N2's p orbital along the axis of Vzz holds 1.59 electrons, and the two across it 1.20 each on average. These counts move charge from anions to cations, so they compare only between sites with like neighbours, and to about 0.03 electron. In our tests such counts followed large changes of a gradient, but not always those of about 10%.", "Where the asymmetry is near 1, Vzz's sign and axis say little.", "The remaining notes are on the crystal's structure and ground state.", "The crystal's relaxation moved far from the starting structure.", "Its volume ends 7% smaller than in the measured structure from which it began. The calculation leaves out thermal and zero-point expansion."]}, "run_times": {"this_property": ["r²SCAN+rVV10 single point with electric field gradients (80 atoms, 60 k-points): 57 s on 16 vCPUs (Intel Xeon).", "r²SCAN+rVV10 single point (80 atoms, 60 k-points): 95 s on 16 vCPUs (Intel Xeon).", "Together these used 41 vCPU-minutes."]}}